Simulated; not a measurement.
{"formula": "BaCa2LaCo", "space_group": "P4/mmm", "property": "Bader charges", "method": {"name": "r²SCAN, with Bader's analysis of the density", "program": "our DFT code", "known_error": "In our tests on over 100 crystals, our DFT code's and VASP's mean charges of an element differed by 0.01 e in the median, and by about 0.3 e at most, in perchlorates, where our DFT code's match a calculation with all the electrons."}, "notes": ["Sites are numbered by element in the order of the structure's list, and are given only where an element's atoms differ by 0.05 e or more.", "A Bader charge is not an oxidation state: in a salt it's usually smaller, and in an alloy it also counts how the atoms share the space.", "Our own script averages the atoms' charges, and gives any maximum of the density on a bond between two like atoms of a non-metal or metalloid to those atoms.", "The remaining notes are on the crystal's structure and ground state.", "r²SCAN puts the magnetic metals Cr, Fe and Co too low in energy beside many of their compounds, so one that has been made can seem unstable, most of all where that element is among its competing phases.", "r²SCAN can give a metal moments that are too large, or that the real one lacks, and can choose the wrong order."], "caution": "Some of these results are doubtful; see the notes after them.", "values": {"mean_charges_e": null}, "structure": {"cell": {"a": 5.95, "c": 5.264}, "sites": [["Ba", "1a", 0, 0, 0], ["Ca", "2e", 0, 0.5, 0.5], ["La", "1c", 0.5, 0.5, 0], ["Co", "1d", 0.5, 0.5, 0.5]], "relaxed_in": "r²SCAN", "starting_structure": "a calculated one from the Alexandria database"}, "ground_state": {"method": "r²SCAN", "program": "our DFT code", "energy_above_hull_meV_per_atom": 121, "magnetic_order": "ferrimagnetic", "kind_of_order_is_decided_in_this_method": false}, "notes_on_the_results": {"notes": ["A run for this analysis departs from the ground state's: a moment differs by 0.46 μB. So one of the two isn't converged, or they are in different states. For that reason its figures, which follow, don't count as the crystal's values.", "Bader charges, in e, as each element's mean: Ba +0.60, Ca +0.92, La +0.31 and Co −2.76.", "Where an element's atoms differ, their charges by site are: Ca +0.78 to +1.06.", "The atoms' regions have mean volumes, in Å³, of: Ba 43.0, Ca 24.4, La 42.0 and Co 52.6.", "The remaining notes are on the crystal's structure and ground state.", "The magnetic order is undecided, since the lowest states are too close to rank with confidence.", "In its magnetic order, a distortion shifts atoms by up to 0.02 Å, which is averaged out in the structure that is given."]}, "run_times": {"this_property": ["Our DFT code, r²SCAN single point with Bader charges (10 atoms, 256 k-points, spin-polarised): 79 s on 16 vCPUs (AMD EPYC)."]}}